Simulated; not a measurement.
{"material": "amorphous SiO₂/largely crystalline HfO₂ with an oxide layer of 75% Po and 25% Dy", "family": "dipole layers between amorphous silica and largely crystalline hafnia", "design": {"dopant": "Dy", "codopant": "Po", "share": 75}, "added_cations_1e14_per_cm2": {"Dy": 1.81, "Po": 5.44}, "method": "Learned potentials made this structure. NEP89 quenched the two films, and PET-MAD relaxed them, and then, with every mass set to 25 u, melted the middle of the stack at 5000 K, held it at 3200 K for 4.5 ps, cooled it to 1400 K in 9 ps and then to 100 K, and relaxed it. r²SCAN in our DFT code at 500 eV (PAW, Γ point, dipole correction) then relaxed it for up to 12 steps, towards 0.12 eV/Å. Atoms tagged 0 stayed where the potentials put them, and those tagged 2 moved as one body. The undoped stacks' and crystalline oxides' values were calculated beforehand in our DFT code, with the same PAW files. A threshold shift is the vacuum step of a blank, which is the same stack with a layer of HfO₂, less this stack's. The learned potential is poor for open 4f shells, so it melted Y in place of Dy, and only the DFT relaxation tells the two apart. There Dy is trivalent, with its 4f electrons held in the core, so their levels are left out of the gap.", "check_against_measurements": "This method missed its check: for six elements, differences between mean shifts were 0.32 V off, where 0.25 was allowed and predicting no change gives 0.44. That supports a large change's direction, and not its size. The other quantities are unchecked. Measured with Dy alone, in other stacks: about −0.25 V from a 1 nm cap, of which an unknown share reached the interface (Van Elshocht et al., Journal of Vacuum Science and Technology B 27, 209, 2009). No measured shift was compared for Po.", "limits": "There is no silicon channel, gate metal or fixed charge, and the layer was put at the interface by hand. The potentials have no explicit long-range electrostatics. PET-MAD's energies favour large dipoles more than r²SCAN's do, so it probably exaggerates differences between layers. The slab's free faces can set its gap. The melt's height is fixed by an assumed volume for each oxide, which the added thickness mostly repeats.", "note": "This is one small glass. Its step scatters from glass to glass by 0.6 to 1.2 V, depending on the layer, so only the mean of many is a prediction. A state's shares are as our DFT code divides it among the atoms, and another division would give other shares.", "caution": "Some of these results are doubtful; see the notes after them.", "zero_of_the_shifts": "The blank only adds HfO₂ to HfO₂, which should shift nothing, yet its vacuum step lies 0.26 ± 0.05 V from that of the stack with no layer, for an unknown cause. So the zero of these shifts is unsure by about that much, and those from the blank were mostly more negative than the measured ones.", "threshold_shift_of_all_cells_V": {"mean": -0.756, "standard_error": 0.068, "cells": 127, "mean_from_the_stack_with_no_layer": -0.495}, "r2SCAN": {"vacuum_step_hafnia_less_silica_eV": -3.42, "slab_gap_eV": 1.191, "highest_filled_state_shares": {"Si": 0.04, "O": 0.95, "Hf": 0.0, "Po": 0.0, "Dy": 0.01}, "lowest_empty_state_shares": {"Si": 0.01, "O": 0.49, "Hf": 0.13, "Po": 0.37, "Dy": 0.0}, "threshold_shift_V": 1.579, "largest_force_left_eV_per_angstrom": 0.248, "dopants": {"Dy": {"effective_coordination_number": 4.46, "oxygen_bond_angstrom": 2.16, "share_of_its_oxygens_on_Si": 0.7, "share_of_its_oxygens_on_Hf": 0.2}, "Po": {"effective_coordination_number": 4.17, "oxygen_bond_angstrom": 2.119, "share_of_its_oxygens_on_Si": 0.42, "share_of_its_oxygens_on_Hf": 0.65}}, "Si_O_Si_bridges": 39, "oxygens_on_one_Si": 18, "O_O_bonds": 0}, "structure_from_the_learned_potentials": {"cell_angstrom": [10.5, 10.5, 30.0], "elements": "Si O O O O Si Si O O O Si O Si O O Si Si O Si Si O O O O O O O Si O O Si O O O O O O O Si O Si Si O O Si O Si O O O O Si O O O O Si O O O Si O O Si O O Si O O Si Si Si O O O O Hf O O Hf Hf O O O O O Hf O O O O O Hf O O O Hf O O O O O O Hf O O Hf Hf Hf O O O O O Hf O O Hf Hf Hf O O Hf O O Hf O O O O Hf Hf O O Hf O Hf O Hf Hf O Hf Hf O O O O Po O O O O Po Po Po O Po O O O O O Dy Dy O Po O", "tags": "11111010010010001101010101001101001111001001101010010010000111100101101111211121121112111212112221221111212212122111111222222121212211222212222211111111111111111111111", "positions_angstrom": [[6.19, 3.08, 12.191], [6.564, 4.508, 12.892], [4.001, 0.597, 12.241], [1.286, 7.899, 11.53], [6.708, 6.568, 18.533], [1.683, 9.349, 6.077], [0.995, 6.171, 11.733], [3.358, 4.165, 8.673], [4.925, 0.256, 5.835], [2.542, 10.039, 14.232], [9.61, 0.079, 6.261], [5.833, 0.377, 8.301], [3.565, 1.911, 11.435], [0.012, 7.313, 8.953], [5.95, 8.423, 5.505], [5.747, 9.278, 8.571], [8.307, 1.885, 10.195], [0.056, 9.026, 17.02], [7.364, 8.308, 6.349], [8.113, 9.964, 12.077], [2.105, 6.207, 7.92], [4.663, 4.915, 14.72], [8.967, 1.576, 6.083], [6.382, 1.962, 13.343], [4.511, 8.769, 7.626], [5.396, 8.722, 10.018], [7.072, 8.589, 7.933], [4.584, 9.181, 6.032], [7.864, 0.379, 10.758], [5.127, 9.011, 14.261], [1.116, 0.447, 8.382], [4.892, 3.9, 17.196], [8.209, 4.13, 6.774], [3.106, 8.949, 5.354], [6.55, 9.294, 18.399], [3.228, 2.662, 15.531], [7.255, 2.875, 10.96], [4.6, 3.133, 11.799], [8.014, 2.541, 7.005], [8.266, 6.064, 8.674], [7.487, 7.932, 18.168], [0.682, 6.831, 7.549], [0.907, 7.991, 6.47], [9.322, 8.893, 11.64], [5.141, 7.173, 10.564], [1.533, 2.036, 8.367], [0.317, 9.001, 12.279], [8.243, 2.182, 8.577], [1.686, 5.34, 10.506], [2.145, 10.183, 7.389], [6.48, 2.259, 6.598], [0.743, 1.189, 11.146], [10.131, 0.107, 7.819], [10.202, 5.732, 6.893], [8.541, 0.095, 13.484], [7.892, 6.78, 6.18], [8.597, 5.654, 7.124], [3.987, 2.076, 7.407], [8.492, 9.428, 5.942], [9.935, 5.94, 11.769], [6.21, 5.255, 14.254], [3.925, 6.429, 9.813], [9.87, 1.988, 10.745], [5.31, 1.259, 7.039], [0.48, 10.253, 5.383], [3.683, 1.75, 9.845], [3.064, 2.584, 8.605], [1.155, 0.137, 9.958], [6.546, 6.469, 10.698], [2.675, 5.5, 9.24], [5.842, 8.066, 13.153], [3.901, 4.083, 15.878], [9.15, 0.169, 18.868], [1.674, 0.244, 18.748], [1.986, 9.281, 22.832], [8.882, 8.014, 19.041], [2.674, 6.784, 17.443], [7.215, 0.222, 21.015], [8.985, 9.281, 22.831], [5.486, 9.535, 20.319], [0.211, 9.213, 19.103], [3.737, 8.955, 24.645], [4.087, 7.967, 20.534], [7.149, 4.717, 15.476], [2.328, 2.727, 18.502], [1.982, 1.309, 22.631], [0.221, 4.188, 19.073], [0.25, 2.525, 20.238], [3.672, 5.384, 20.928], [5.486, 4.03, 22.831], [5.658, 4.237, 19.48], [8.986, 4.033, 22.834], [3.625, 4.251, 19.019], [9.484, 3.245, 14.273], [3.735, 1.262, 24.585], [0.235, 6.514, 24.595], [3.737, 10.394, 23.114], [0.172, 5.286, 20.99], [7.236, 6.513, 24.59], [1.987, 4.033, 22.829], [0.309, 7.823, 20.637], [7.882, 2.358, 19.356], [3.695, 0.062, 20.986], [2.308, 1.223, 17.041], [0.238, 3.703, 24.644], [1.93, 8.059, 18.773], [5.485, 7.809, 24.221], [0.235, 10.396, 23.115], [5.568, 6.391, 20.363], [7.234, 3.704, 24.646], [7.087, 2.31, 16.78], [0.235, 8.957, 24.644], [8.983, 1.31, 22.634], [3.779, 2.728, 20.511], [2.209, 6.963, 20.548], [4.204, 6.251, 18.524], [10.42, 3.938, 17.094], [7.367, 0.738, 18.044], [9.034, 6.515, 20.528], [8.985, 7.81, 24.221], [8.987, 6.561, 22.637], [3.737, 6.513, 24.593], [5.485, 2.558, 24.22], [5.483, 1.308, 22.634], [0.235, 1.263, 24.587], [2.163, 1.335, 20.393], [7.234, 8.954, 24.645], [4.68, 7.504, 12.154], [5.483, 6.556, 22.637], [6.457, 6.835, 14.021], [8.986, 2.558, 24.22], [1.985, 7.81, 24.225], [5.547, 0.993, 19.153], [7.304, 5.453, 21.085], [0.236, 5.148, 23.122], [5.487, 9.28, 22.829], [3.737, 5.147, 23.119], [7.236, 1.262, 24.592], [9.168, 1.272, 20.547], [7.236, 5.145, 23.119], [1.984, 6.561, 22.64], [1.986, 2.558, 24.217], [7.237, 10.396, 23.117], [3.736, 3.704, 24.645], [2.697, 4.939, 16.564], [7.889, 7.804, 16.599], [6.936, 8.88, 12.321], [2.589, 7.897, 13.784], [0.496, 8.455, 13.837], [1.828, 5.457, 19.016], [2.683, 7.695, 15.777], [1.743, 5.934, 13.174], [4.306, 0.438, 14.374], [5.894, 2.432, 20.626], [9.213, 8.989, 15.551], [6.706, 8.022, 20.682], [7.018, 4.297, 17.518], [0.587, 0.089, 12.333], [0.736, 1.58, 15.862], [9.07, 5.199, 18.998], [3.836, 0.209, 16.546], [8.13, 0.106, 16.236], [8.679, 6.976, 10.393], [7.991, 1.835, 14.703], [0.316, 0.038, 20.935], [0.673, 3.529, 15.231], [1.931, 2.208, 11.627]]}, "structure_after_r2SCAN": {"cell_angstrom": [10.5, 10.5, 30.0], "elements": "Si O O O O Si Si O O O Si O Si O O Si Si O Si Si O O O O O O O Si O O Si O O O O O O O Si O Si Si O O Si O Si O O O O Si O O O O Si O O O Si O O Si O O Si O O Si Si Si O O O O Hf O O Hf Hf O O O O O Hf O O O O O Hf O O O Hf O O O O O O Hf O O Hf Hf Hf O O O O O Hf O O Hf Hf Hf O O Hf O O Hf O O O O Hf Hf O O Hf O Hf O Hf Hf O Hf Hf O O O O Po O O O O Po Po Po O Po O O O O O Dy Dy O Po O", "tags": "11111010010010001101010101001101001111001001101010010010000111100101101111211121121112111212112221221111212212122111111222222121212211222212222211111111111111111111111", "positions_angstrom": [[6.161, 3.166, 12.162], [6.575, 4.594, 12.82], [3.772, 0.701, 12.443], [1.224, 8.089, 11.457], [6.725, 6.585, 18.394], [1.683, 9.349, 6.077], [1.048, 6.366, 11.668], [3.358, 4.165, 8.673], [4.925, 0.256, 5.835], [2.633, 10.416, 14.941], [9.61, 0.079, 6.261], [5.833, 0.377, 8.301], [3.481, 1.972, 11.487], [0.012, 7.313, 8.953], [5.95, 8.423, 5.505], [5.747, 9.278, 8.571], [8.252, 1.938, 10.174], [0.036, 9.086, 16.811], [7.364, 8.308, 6.349], [8.021, 10.077, 12.08], [2.105, 6.207, 7.92], [4.745, 5.005, 14.671], [8.967, 1.576, 6.083], [6.398, 2.082, 13.349], [4.511, 8.769, 7.626], [5.334, 8.784, 10.03], [7.072, 8.589, 7.933], [4.584, 9.181, 6.032], [7.775, 0.453, 10.75], [4.896, 8.963, 14.278], [1.116, 0.447, 8.382], [5.017, 3.823, 17.048], [8.209, 4.13, 6.774], [3.106, 8.949, 5.354], [6.577, 9.309, 18.27], [3.413, 2.628, 15.226], [7.186, 2.931, 10.916], [4.554, 3.165, 11.851], [8.014, 2.541, 7.005], [8.266, 6.064, 8.674], [7.497, 7.955, 18.021], [0.682, 6.831, 7.549], [0.907, 7.991, 6.47], [9.195, 8.971, 11.662], [5.134, 7.234, 10.579], [1.533, 2.036, 8.367], [0.215, 9.122, 12.232], [8.243, 2.182, 8.577], [1.718, 5.411, 10.536], [2.145, 10.183, 7.389], [6.48, 2.259, 6.598], [0.691, 1.278, 11.12], [10.131, 0.107, 7.819], [10.202, 5.732, 6.893], [8.582, 0.229, 13.433], [7.892, 6.78, 6.18], [8.597, 5.654, 7.124], [3.987, 2.076, 7.407], [8.492, 9.428, 5.942], [10.015, 6.078, 11.836], [6.28, 5.36, 14.185], [3.971, 6.403, 9.83], [9.798, 2.045, 10.761], [5.31, 1.259, 7.039], [0.48, 10.253, 5.383], [3.652, 1.772, 9.9], [3.064, 2.584, 8.605], [1.107, 0.185, 9.974], [6.587, 6.708, 10.872], [2.675, 5.5, 9.24], [5.748, 8.137, 13.151], [4.039, 4.02, 15.732], [9.142, 0.175, 18.685], [1.786, 0.148, 18.521], [2.03, 9.31, 22.657], [8.905, 8.018, 18.873], [2.69, 6.698, 17.236], [7.276, 0.214, 20.87], [9.028, 9.31, 22.655], [5.543, 9.556, 20.17], [0.235, 9.211, 18.889], [3.78, 8.984, 24.469], [4.116, 7.98, 20.319], [7.244, 4.849, 15.397], [2.419, 2.616, 18.297], [2.026, 1.337, 22.455], [0.243, 4.202, 18.918], [0.306, 2.514, 20.021], [3.71, 5.405, 20.758], [5.529, 4.058, 22.655], [5.695, 4.258, 19.338], [9.03, 4.062, 22.659], [3.676, 4.183, 18.773], [9.589, 3.359, 14.171], [3.779, 1.291, 24.41], [0.278, 6.543, 24.42], [3.781, 10.423, 22.939], [0.195, 5.302, 20.801], [7.279, 6.542, 24.415], [2.03, 4.061, 22.654], [0.353, 7.83, 20.444], [7.907, 2.393, 19.278], [3.739, 0.079, 20.816], [2.473, 1.023, 16.767], [0.282, 3.732, 24.468], [1.92, 7.981, 18.532], [5.529, 7.837, 24.045], [0.278, 10.425, 22.94], [5.579, 6.394, 20.186], [7.278, 3.732, 24.47], [7.328, 2.44, 16.715], [0.278, 8.985, 24.468], [9.027, 1.338, 22.458], [3.807, 2.752, 20.357], [2.247, 6.952, 20.351], [4.234, 6.235, 18.308], [10.469, 4.201, 16.908], [7.351, 0.79, 17.886], [9.042, 6.542, 20.356], [9.028, 7.838, 24.046], [9.03, 6.589, 22.461], [3.78, 6.542, 24.417], [5.528, 2.586, 24.045], [5.527, 1.337, 22.459], [0.279, 1.292, 24.412], [2.217, 1.325, 20.14], [7.277, 8.983, 24.47], [4.563, 7.587, 12.166], [5.527, 6.585, 22.462], [6.481, 6.946, 13.961], [9.029, 2.586, 24.044], [2.028, 7.839, 24.049], [5.602, 1.028, 19.084], [7.337, 5.451, 20.916], [0.279, 5.177, 22.946], [5.53, 9.308, 22.653], [3.78, 5.175, 22.944], [7.28, 1.29, 24.416], [9.206, 1.266, 20.365], [7.28, 5.174, 22.943], [2.028, 6.589, 22.464], [2.029, 2.586, 24.041], [7.28, 10.424, 22.942], [3.779, 3.732, 24.469], [2.808, 4.762, 16.524], [7.885, 7.802, 16.461], [6.744, 9.188, 12.479], [2.572, 8.168, 13.628], [0.431, 8.624, 13.795], [1.885, 5.403, 18.859], [2.697, 7.48, 15.493], [1.952, 6.266, 13.065], [4.498, 0.552, 14.48], [5.925, 2.474, 20.507], [9.144, 9.016, 15.397], [6.749, 8.019, 20.529], [7.122, 4.391, 17.428], [0.566, 0.191, 12.332], [0.776, 1.775, 15.877], [9.06, 5.189, 18.847], [4.412, 0.607, 16.678], [8.068, 0.132, 16.076], [8.776, 7.025, 10.304], [8.09, 1.97, 14.629], [0.37, 0.044, 20.729], [0.757, 3.619, 15.134], [1.854, 2.323, 11.603]]}, "notes_on_the_results": {"known_limit": "Where our DFT code holds a lanthanide's 4f shell in the core, it uses pslibrary's PAW files with an added f projector. That projector was set by agreement with VASP, so a repeat in VASP isn't wholly independent. "}, "run_times": ["melt and quench of 2 cells with the learned potential PET-MAD, 64 runs (167 atoms): 2,096 to 4,806 s each on 4 vCPUs (AMD EPYC, Intel Xeon).", "r²SCAN relaxation in our DFT code, 128 runs (167 atoms): 538 to 2,374 s each on 16 vCPUs (AMD EPYC, Intel Xeon).", "HSE06 single point in our DFT code, 4 runs (167 atoms): 766 to 1,958 s each on 16 vCPUs (AMD EPYC, Intel Xeon)."]}